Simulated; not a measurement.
{"material": "amorphous Si₀.₉Mg₀.₁O₁.₉ on SiGe₃", "family": "amorphous insulators on silicon, germanium and other cubic channels", "design": {"channel": "SiGe3", "host": "Si", "guest": "Mg", "share": 0.1, "nitrogen": 0}, "what": "one cell of amorphous Si₀.₉Mg₀.₁O₁.₉", "formula": "Mg4O76Si36", "method": "Quenched from the melt with the learned potential PET-MAD, which also gave the vibrations, and relaxed with its cell in r²SCAN (our DFT code). The gap with vibrations is from one snapshot, so its difference from the gap at rest is noisy. A gap is at Γ. It passes over one filled level for every 20 anions, and up to as many empty ones that are spread over fewer than ten atoms. The optical permittivity is from r²SCAN in VASP.", "check_against_measurements": {"summary": "This method failed its check, against internal photoemission from one group on 12 channels and photoemission from seven groups on silicon. Between channels, a change in the insulator's conduction edge over the channel's valence edge was 0.68 eV off (root mean square), where 0.5 was allowed and predicting no change gives 0.70. A change of insulator was 0.69 eV off for electrons, against 0.64, and 0.87 for holes, against 0.92. Without silica, both were about twice as far off as predicting no change. Against internal photoemission, the conduction edges of insulators other than silica lay 0.5 eV too low on silicon, on average, and 0.5 eV too high on germanium. Barriers for holes were 0.7 eV too high on average, and Al₂O₃'s and HfO₂'s on silicon 0.9 to 2.3 eV too high. Nine of the alloy channels weren't compared, SiGe among them. The channel's gap, which the barrier for electrons subtracts, is unchecked, as are the density, the permittivity and the bonds.", "properties": {}}, "caveats": ["By our own rule, a cell is partly crystallised if its cations' strongest Bragg peak is over half a perfect crystal's. Glassy ones have 0.15 to 0.4 of it, and some lie between.", "The hybrid's gaps of these glasses can miss those of real films by about 2 eV either way. Silica's is 9.9 eV against a measured 8.9 (Afanas'ev and Stesmans, 2000)."], "quench_ps": 13.8, "partly_crystallised": false, "density_g_cm3": 2.407, "optical_permittivity_zz": 2.243, "gap_ev": {"r2scan": 5.136, "hse06": 6.252, "dielectric_dependent_pbe0": 9.028, "dielectric_dependent_pbe0_with_vibrations": 8.587}, "cations": {"Mg": {"anions_around": 4.5, "median_bond_angstrom": 2.049}, "Si": {"anions_around": 4.0, "median_bond_angstrom": 1.623}}, "largest_force_left_ev_angstrom": 0.046, "structure_from_learned_potential": {"lattice_angstrom": [[11.731, 0.0, 0.0], [0.0, 11.731, 0.0], [0.0, 0.0, 11.731]], "sites_fractional": [["Si", 0.4992, 0.472, 0.4352], ["O", 0.5437, 0.3484, 0.9679], ["O", 0.8463, 0.7223, 0.208], ["O", 0.5012, 0.4649, 0.5743], ["O", 0.345, 0.6049, 0.6603], ["O", 0.9965, 0.9375, 0.1889], ["Si", 0.7889, 0.7867, 0.319], ["Mg", 0.577, 0.7631, 0.1916], ["O", 0.1841, 0.3829, 0.5904], ["Si", 0.704, 0.0345, 0.304], ["O", 0.2445, 0.6711, 0.0521], ["O", 0.0418, 0.329, 0.3396], ["Si", 0.4262, 0.4089, 0.9285], ["Si", 0.3814, 0.9891, 0.9692], ["O", 0.4167, 0.1712, 0.2491], ["O", 0.7038, 0.2095, 0.043], ["O", 0.3898, 0.5085, 0.0151], ["Si", 0.103, 0.8621, 0.2233], ["O", 0.7441, 0.0458, 0.6804], ["O", 0.5861, 0.0271, 0.2357], ["Si", 0.3113, 0.6052, 0.3479], ["Si", 0.1708, 0.2638, 0.6559], ["O", 0.8361, 0.4052, 0.3989], ["O", 0.0703, 0.7298, 0.246], ["Si", 0.6569, 0.2805, 0.9331], ["Si", 0.2178, 0.8006, 0.0079], ["O", 0.9655, 0.5301, 0.2602], ["O", 0.8005, 0.9325, 0.3129], ["O", 0.0436, 0.2023, 0.642], ["O", 0.0561, 0.1171, 0.4333], ["O", 0.3926, 0.9502, 0.3224], ["O", 0.965, 0.3134, 0.8738], ["O", 0.1225, 0.2018, 0.9878], ["O", 0.0757, 0.1421, 0.2246], ["Si", 0.1049, 0.1019, 0.5654], ["Si", 0.4624, 0.5389, 0.6874], ["O", 0.1675, 0.918, 0.3318], ["O", 0.2445, 0.2331, 0.3655], ["O", 0.2099, 0.2602, 0.7857], ["Si", 0.1125, 0.2109, 0.3347], ["Si", 0.3568, 0.6035, 0.1089], ["O", 0.6519, 0.2682, 0.396], ["Si", 0.2911, 0.8725, 0.3762], ["O", 0.1063, 0.9761, 0.6169], ["O", 0.3164, 0.8685, 0.9424], ["O", 0.0143, 0.495, 0.4813], ["Si", 0.6116, 0.897, 0.9527], ["Mg", 0.0505, 0.0629, 0.0782], ["O", 0.8881, 0.9085, 0.7825], ["O", 0.7951, 0.1296, 0.2407], ["Mg", 0.9483, 0.0442, 0.3007], ["Si", 0.8598, 0.9408, 0.916], ["Si", 0.2422, 0.2155, 0.9117], ["Si", 0.8768, 0.6078, 0.749], ["O", 0.9202, 0.2566, 0.0912], ["Si", 0.6472, 0.7221, 0.7662], ["O", 0.6691, 0.0623, 0.4353], ["O", 0.2221, 0.5457, 0.4338], ["Si", 0.9772, 0.7292, 0.9534], ["Si", 0.9285, 0.7717, 0.5382], ["Si", 0.7952, 0.919, 0.6812], ["O", 0.2993, 0.5462, 0.223], ["Si", 0.2252, 0.6435, 0.7209], ["O", 0.302, 0.0913, 0.9181], ["O", 0.7435, 0.3488, 0.2106], ["O", 0.215, 0.5963, 0.8447], ["O", 0.4378, 0.5885, 0.3989], ["O", 0.7524, 0.3732, 0.8933], ["O", 0.5058, 0.9824, 0.9148], ["O", 0.2792, 0.8769, 0.5135], ["O", 0.4246, 0.3674, 0.3802], ["O", 0.8742, 0.739, 0.4169], ["O", 0.0983, 0.7949, 0.9397], ["O", 0.9927, 0.6387, 0.0604], ["O", 0.3959, 0.0078, 0.1055], ["O", 0.6183, 0.2061, 0.6088], ["Si", 0.9649, 0.4407, 0.3661], ["O", 0.445, 0.4544, 0.7979], ["O", 0.7545, 0.6418, 0.8003], ["Si", 0.7051, 0.173, 0.7104], ["Si", 0.8556, 0.3547, 0.8015], ["O", 0.3286, 0.3132, 0.9518], ["O", 0.9379, 0.0359, 0.9674], ["O", 0.9694, 0.6444, 0.8454], ["O", 0.8704, 0.8947, 0.5672], ["O", 0.8846, 0.4711, 0.7334], ["O", 0.6937, 0.8242, 0.6837], ["O", 0.6239, 0.478, 0.3729], ["O", 0.1929, 0.8795, 0.1189], ["O", 0.0824, 0.4149, 0.0391], ["O", 0.8756, 0.8147, 0.9776], ["O", 0.8973, 0.6757, 0.6315], ["O", 0.4534, 0.6875, 0.1383], ["O", 0.7244, 0.9673, 0.9129], ["Si", 0.1662, 0.8529, 0.5917], ["Si", 0.7139, 0.378, 0.3435], ["O", 0.2995, 0.742, 0.3358], ["O", 0.4594, 0.1661, 0.4608], ["O", 0.2317, 0.1608, 0.5812], ["O", 0.6583, 0.764, 0.3288], ["Si", 0.0195, 0.3044, 0.0008], ["O", 0.6196, 0.8675, 0.0821], ["Si", 0.5966, 0.1739, 0.4787], ["Si", 0.3834, 0.2367, 0.3668], ["Si", 0.1399, 0.5031, 0.5355], ["Mg", 0.1388, 0.5494, 0.9769], ["O", 0.8134, 0.2588, 0.7118], ["O", 0.6367, 0.1918, 0.8291], ["O", 0.5934, 0.7808, 0.8768], ["O", 0.5574, 0.6366, 0.7072], ["Si", 0.7926, 0.2378, 0.1434], ["O", 0.0653, 0.7854, 0.5239], ["O", 0.127, 0.5895, 0.6389], ["Si", 0.4473, 0.0379, 0.2279], ["Si", 0.9652, 0.6529, 0.1982], ["O", 0.207, 0.7824, 0.7021]]}, "structure_after_r2scan": {"lattice_angstrom": [[11.592, -0.064, 0.294], [-0.064, 11.786, 0.313], [0.294, 0.313, 11.753]], "sites_fractional": [["Si", 0.5006, 0.4705, 0.4351], ["O", 0.5348, 0.3498, 0.9739], ["O", 0.8497, 0.7186, 0.2187], ["O", 0.5053, 0.4713, 0.5741], ["O", 0.3452, 0.606, 0.6541], ["O", 0.9979, 0.9441, 0.195], ["Si", 0.7839, 0.7845, 0.3232], ["Mg", 0.5671, 0.7426, 0.1971], ["O", 0.1823, 0.3839, 0.5798], ["Si", 0.7005, 0.0309, 0.3032], ["O", 0.2737, 0.6781, 0.0513], ["O", 0.0532, 0.3322, 0.3494], ["Si", 0.4189, 0.4063, 0.9273], ["Si", 0.3863, 0.0022, 0.9624], ["O", 0.4411, 0.1827, 0.2475], ["O", 0.6922, 0.2125, 0.0539], ["O", 0.3578, 0.4912, 0.0173], ["Si", 0.1042, 0.8654, 0.2219], ["O", 0.7569, 0.0553, 0.6974], ["O", 0.5952, 0.028, 0.2216], ["Si", 0.3142, 0.6123, 0.3457], ["Si", 0.1675, 0.2627, 0.6464], ["O", 0.8379, 0.3921, 0.4035], ["O", 0.0712, 0.7329, 0.2527], ["Si", 0.6498, 0.2814, 0.9398], ["Si", 0.2301, 0.8026, 0.0065], ["O", 0.9716, 0.5291, 0.2687], ["O", 0.7954, 0.9291, 0.3131], ["O", 0.0408, 0.1959, 0.6407], ["O", 0.0587, 0.1139, 0.4344], ["O", 0.395, 0.9621, 0.3097], ["O", 0.9602, 0.3114, 0.8585], ["O", 0.1148, 0.2011, 0.9759], ["O", 0.0686, 0.1518, 0.2252], ["Si", 0.1063, 0.0999, 0.5646], ["Si", 0.4649, 0.5461, 0.6838], ["O", 0.1711, 0.9174, 0.3252], ["O", 0.2509, 0.2257, 0.3506], ["O", 0.2088, 0.262, 0.7728], ["Si", 0.115, 0.2118, 0.3317], ["Si", 0.3699, 0.5905, 0.1086], ["O", 0.6527, 0.2614, 0.4027], ["Si", 0.2966, 0.8757, 0.3647], ["O", 0.1132, 0.9732, 0.6171], ["O", 0.3292, 0.8786, 0.9415], ["O", 0.0079, 0.4933, 0.4888], ["Si", 0.5941, 0.8901, 0.9567], ["Mg", 0.0302, 0.0767, 0.0801], ["O", 0.8866, 0.9027, 0.7902], ["O", 0.7961, 0.1296, 0.2438], ["Mg", 0.9492, 0.0435, 0.3117], ["Si", 0.8612, 0.9303, 0.9253], ["Si", 0.2374, 0.2129, 0.8978], ["Si", 0.8736, 0.6173, 0.7601], ["O", 0.9156, 0.2469, 0.0787], ["Si", 0.6416, 0.7274, 0.7706], ["O", 0.6564, 0.0519, 0.434], ["O", 0.216, 0.5672, 0.4379], ["Si", 0.9915, 0.7228, 0.9577], ["Si", 0.9252, 0.7833, 0.5407], ["Si", 0.7996, 0.9267, 0.6891], ["O", 0.2955, 0.5511, 0.2273], ["Si", 0.2227, 0.6394, 0.7193], ["O", 0.2997, 0.0921, 0.9022], ["O", 0.7508, 0.3483, 0.2121], ["O", 0.218, 0.5949, 0.8461], ["O", 0.4397, 0.5857, 0.3924], ["O", 0.7486, 0.3741, 0.8961], ["O", 0.5132, 0.9932, 0.9039], ["O", 0.2831, 0.8723, 0.502], ["O", 0.4249, 0.3651, 0.3895], ["O", 0.8632, 0.748, 0.4287], ["O", 0.1155, 0.7875, 0.9361], ["O", 0.0079, 0.6361, 0.0702], ["O", 0.3976, 0.0401, 0.0933], ["O", 0.6101, 0.1876, 0.6144], ["Si", 0.9684, 0.4368, 0.3753], ["O", 0.4475, 0.462, 0.7997], ["O", 0.7476, 0.6492, 0.812], ["Si", 0.7007, 0.1775, 0.7151], ["Si", 0.849, 0.3612, 0.7959], ["O", 0.3228, 0.3068, 0.9392], ["O", 0.9328, 0.032, 0.9668], ["O", 0.9671, 0.6464, 0.8523], ["O", 0.8759, 0.9089, 0.5705], ["O", 0.8792, 0.4839, 0.7355], ["O", 0.693, 0.8356, 0.6902], ["O", 0.6285, 0.473, 0.37], ["O", 0.1955, 0.877, 0.1141], ["O", 0.0732, 0.413, 0.0223], ["O", 0.8915, 0.8082, 0.9901], ["O", 0.8963, 0.6902, 0.6419], ["O", 0.4959, 0.6231, 0.1297], ["O", 0.7229, 0.9437, 0.9383], ["Si", 0.167, 0.8512, 0.585], ["Si", 0.7177, 0.3719, 0.3454], ["O", 0.3198, 0.7497, 0.32], ["O", 0.4531, 0.1592, 0.4643], ["O", 0.2323, 0.1645, 0.5723], ["O", 0.6514, 0.7588, 0.3274], ["Si", 0.0137, 0.3042, 0.9836], ["O", 0.5567, 0.8593, 0.0849], ["Si", 0.5904, 0.1627, 0.4839], ["Si", 0.3895, 0.235, 0.3651], ["Si", 0.1335, 0.5075, 0.5387], ["Mg", 0.1722, 0.537, 0.991], ["O", 0.8005, 0.2764, 0.7039], ["O", 0.633, 0.1961, 0.8374], ["O", 0.5773, 0.7792, 0.8796], ["O", 0.5588, 0.6451, 0.7031], ["Si", 0.7885, 0.2371, 0.144], ["O", 0.0642, 0.7923, 0.5177], ["O", 0.1221, 0.5821, 0.6473], ["Si", 0.4567, 0.0507, 0.2135], ["Si", 0.9712, 0.6531, 0.2052], ["O", 0.2025, 0.7765, 0.6952]]}, "run_times": ["r²SCAN and HSE06 on the channel's crystal in our DFT code (8 atoms): 227 s on 16 vCPUs (AMD EPYC).", "melt, quench and vibrations of the glass with PET-MAD, 6 runs (116 atoms): 1,085 to 1,237 s each on 4 vCPUs (Intel Xeon).", "r²SCAN relaxation of the glass in our DFT code, 6 runs (116 atoms): 180 to 485 s each on 16 vCPUs (AMD EPYC, Intel Xeon).", "levels of the glass in our DFT code, once with HSE06 and twice with dielectric-dependent PBE0, 6 runs (116 atoms): 208 to 313 s each on 16 vCPUs (AMD EPYC).", "melt and quench of the insulator on the channel with PET-MAD, 10 runs (243 atoms): 544 to 1,040 s each on 16 vCPUs (AMD EPYC, Intel Xeon).", "r²SCAN relaxation of the stack in our DFT code, 10 runs (243 atoms): 198 to 669 s each on 16 vCPUs (AMD EPYC, Intel Xeon)."]}